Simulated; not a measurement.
{"formula": "Zr4CuInN2", "space_group": "P-6m2", "property": "electric field gradients and quadrupole couplings", "method": {"name": "r²SCAN", "program": "dft", "known_error": "In our tests on 74 crystals, 83 quadrupole couplings of various elements lay typically 10% from the measured ones, and within 25% four times in five, though small ones can be far off."}, "notes": ["The gradients are for atoms at rest. Vzz is the tensor's principal value of largest size. A coupling is the size of eQVzz/h, for the isotope's tabulated quadrupole moment Q (Stone, IAEA, INDC(NDS)-0833, 2021). A site's number counts its element's sites in the structure's order.", "Spin–orbit coupling is left out, which can move the gradients at and beside In. In our tests it moved some heavy elements' by next to nothing, and Bi's in Bi₂Se₃ by over half.", "At Zr1, Zr2, In and N, a coarser mesh of k-points may change the gradient by up to a quarter, or by 0.04 × 10²¹ V/m² where it is small."], "structure": {"cell": {"a": 3.285, "c": 14.126}, "sites": [["Zr", "2g", 0, 0, 0.3245], ["Zr", "2h", "1/3", "2/3", 0.1468], ["Cu", "1a", 0, 0, 0], ["In", "1d", "1/3", "2/3", 0.5], ["N", "2i", "2/3", "1/3", 0.2357]], "relaxed_in": "r²SCAN", "starting_structure": "a calculated one from the Open Quantum Materials Database"}, "values": {"sites": {"Zr1": {"Vzz_1e21_V_per_m2": 3.44, "asymmetry": 0.0, "isotope": "91Zr", "quadrupole_coupling_size_MHz": 14.6, "highest_NQR_line_MHz": 4.39}, "Zr2": {"Vzz_1e21_V_per_m2": 3.22, "asymmetry": 0.0, "isotope": "91Zr", "quadrupole_coupling_size_MHz": 13.7, "highest_NQR_line_MHz": 4.11}, "Cu": {"Vzz_1e21_V_per_m2": -7.18, "asymmetry": 0.0, "Vzz_axis": "along c", "isotope": "63Cu", "quadrupole_coupling_size_MHz": 38.2, "highest_NQR_line_MHz": 19.1}, "In": {"Vzz_1e21_V_per_m2": -24.1, "asymmetry": 0.0, "isotope": "115In", "quadrupole_coupling_size_MHz": 450, "highest_NQR_line_MHz": 75.0}, "N": {"Vzz_1e21_V_per_m2": -0.35, "asymmetry": 0.0, "isotope": "14N", "quadrupole_coupling_size_MHz": 0.171, "highest_NQR_line_MHz": 0.129}}}, "ground_state": {"method": "r²SCAN", "program": "dft", "energy_above_hull_meV_per_atom": 105, "magnetic_order": "none"}, "notes_on_the_results": {"notes": ["By Löwdin's projections, Cu's d orbitals hold 9.66 electrons, and dxy + dx²−y² − (dxz + dyz)/2 − dz² is +0.05, with z along the axis of Vzz. These counts move charge from anions to cations, so they compare only between sites with like neighbours, and to about 0.03 electron. A positive imbalance makes Vzz more positive, but uneven p orbitals, which aren't counted, often outweigh it."]}, "run_times": {"this_property": ["r²SCAN single point with electric field gradients (8 atoms, 3,750 k-points): 12 s on 16 vCPUs (AMD EPYC).", "r²SCAN single point with electric field gradients (8 atoms, 1,805 k-points): 54 s on 4 vCPUs (Intel Xeon).", "r²SCAN single point (8 atoms, 900 k-points): 39 s on 4 vCPUs (Intel Xeon).", "Together these used 9.4 vCPU-minutes."]}}